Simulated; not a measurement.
{"formula": "Rb2NaTiBr6", "space_group": "C2/m", "property": "refractive index and optical absorption", "method": {"name": "r²SCAN+U+rVV10 by independent particles, moved to HSE06's gap, without excitons, local fields, phonons or spin–orbit coupling", "program": "dft", "known_error": "We have no test on magnets, and in our tests on 54 other crystals with direct gaps over 1.2 eV, it missed the refractive index measured below the gap by 3% on average."}, "notes": ["In a magnet one shift for all transitions is crude, and those within an ion's own shell, which colour many such crystals, are missing.", "The onsets share the error of HSE06's gap. In our tests on 44 magnetic insulators of 3d metals, HSE06 missed the measured gap, mostly an edge of absorption, by 0.7 eV on average, and was usually too wide.", "Coordinates of k are in the reciprocal axes of the conventional cell.", "The remaining notes are on the crystal's structure and ground state.", "The crystal's structure is within 0.1 Å of space group I4/m.", "In our tests on five chlorides and bromides, the gap in r²SCAN with a U was up to 1.5 eV too narrow.", "r²SCAN+U+rVV10 can choose the wrong magnetic order, or give one to a crystal that really has none.", "A U can give moments to a compound with one d electron that really has none, as it does the metal SrVO₃, and VO₂, whose ions really pair.", "With a U, an order of the d orbitals can distort a crystal far more than it really does."], "caution": "The crystal's structure or ground state is in some doubt; see the notes after the results.", "values": {"refractive_index_at_long_wavelengths": 1.81, "electronic_permittivity": 3.27, "refractive_index_at_589_nm": 1.86, "refractive_index_at_589_nm_by_polarisation": {"along b": 1.84, "at 64° from a": 1.86, "at 19° from c": 1.88}, "birefringence_at_long_wavelengths": 0.024, "birefringence_at_589_nm": 0.032, "abbe_number": null, "onset_of_direct_absorption_at_1_per_μm_eV": 2.82, "onset_above_band_gap_eV": 0.3, "onset_of_direct_absorption_at_10_per_μm_eV": 3.95, "direct_absorption_at_589_nm_per_μm": 0, "efficiency_of_an_ideal_solar_cell_0.5_μm_thick_by_direct_absorption_percent": 2.1}, "structure": {"cell": {"a": 10.593, "b": 11.094, "c": 7.469, "beta": 134.8}, "sites": [["Rb", "4g", 0, 0.2505, 0], ["Na", "2c", 0, 0, 0.5], ["Ti", "2d", 0, 0.5, 0.5], ["Br", "4h", 0, 0.263, 0.5], ["Br", "4i", 0.2106, 0, 0.3953], ["Br", "4i", 0.3131, 0, 0.0235]], "relaxed_in": "r²SCAN+U+rVV10 (U = 1.4 eV on Ti)", "starting_structure": "a calculated one from the Alexandria database"}, "ground_state": {"method": "r²SCAN+U+rVV10", "program": "dft", "energy_above_hull_meV_per_atom": 1, "magnetic_order": "ferromagnetic", "kind_of_order_is_decided_in_this_method": false}, "notes_on_the_results": {"notes": ["Every transition is moved up by 0.94 eV, which makes the least direct gap 2.53 eV, as in HSE06. That is also its band gap.", "The transition across r²SCAN+U+rVV10's least direct gap, at the zone-boundary point k = (0, 1, 0), is forbidden or nearly so: its Kane energy 2|p|²/m is under 0.01 eV. The first transition at that point whose mean Kane energy is 1 eV or more lies 1.34 eV higher.", "The polarisations' onsets lie close together: their spread, from where one reaches 1 per μm to where all do, is 0.05 eV.", "Up to 10 eV, the mean ε₂, smoothed by 0.1 eV, has 7 peaks, of which the lowest in energy and the most prominent are 0.11 at 2.9 eV, 1.8 at 4.7 eV, 2.4 at 5.8 eV and 2.5 at 7.3 eV.", "The mean index rises by 0.0470 from 656 to 486 nm, for an Abbe number of 18.3, which doesn't count, since the crystal absorbs at or near those wavelengths.", "Sunlight (AM1.5G) offers 5.9 mA/cm² above the band gap of 2.53 eV, of which a film 500 nm thick on a mirror, with no reflection at its front, absorbs 1.0. With only the radiative loss of a perfect absorber with that gap, a film's efficiency would be 2.1%.", "The remaining notes are on the crystal's structure and ground state.", "The crystal's relaxation moved far from the starting structure.", "The crystal's relaxation began in space group Fm-3m with 10 atoms in the primitive cell, and didn't keep that symmetry.", "The magnetic order is undecided, since the lowest states are too close to rank with confidence. The spins lie 7.5 Å or more apart and hardly couple, so they would be paramagnetic at all but the lowest temperatures.", "The gap depends on the order: in r²SCAN+U+rVV10 and on the same k-points, another state, with opposed spins and no net moment, has a gap that is 0.19 eV wider."]}, "run_times": {"this_property": ["HSE06 single point with band energies (10 atoms, 3×3×3 k-mesh, bands at 7 k-points, spin-polarised): 50 s on 16 vCPUs (Intel Xeon).", "r²SCAN+U+rVV10 single point with independent-particle optics (10 atoms, 144 k-points, 72-point k-mesh for the optics, 101 bands, k·p interpolation between the k-points, spin-polarised): 64 s on 16 vCPUs (Intel Xeon).", "r²SCAN+U+rVV10 single point with independent-particle optics (10 atoms, 144 k-points, 1 k-point for the optics, 25 empty bands, spin-polarised): 34 s on 16 vCPUs (AMD EPYC).", "Together these used 39 vCPU-minutes."]}}